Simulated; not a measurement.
{"guest": "Zr", "face": "IrAl(110)", "about": "Zr in place of Al, from the face inwards. That bears on whether it gathers at the face of a growing film of IrAl, or is buried in it. The face was cut from the crystal with a = 3.01 Å, with Al and Ir outermost.", "method": "Plane-wave PAW DFT in VASP 6.6.1, with its usual datasets at 450 eV. rev-vdW-DF2 made the structures, from the proposals of the learned potential PET-MAD. RPBE, BEEF-vdW and r²SCAN+rVV10 are single points on those, with all lengths scaled to each one's own lattice. The face is an ideal one, in a small cell with no other defect, and energies are electronic unless they say otherwise. The slab is Al24Ir24, 10.8 Å thick with its lowest 16 atoms held, in a cell of 0.51 nm² by 24.1 Å. Its k-mesh is 3×3 for structures and 5×5 for energies, which are extrapolated from a Gaussian smearing of 0.2 eV, and have a dipole correction. The slab's runs have no spin, and each state was tested for a magnet from one start in rev-vdW-DF2. Against rev-vdW-DF2's, lengths are +0.8% in RPBE, +0.5% in BEEF-vdW, -0.5% in r²SCAN+rVV10. The guest is counted from solid Zr, and the atom that it replaces from solid Al, which needn't be in equilibrium with this compound.", "search": "One Al atom was replaced in each of 3 of its planes. At each site, PET-MAD relaxed 32 starts up to 1.5 Å off the site, and DFT the lowest one or two that stayed within 2.4 Å of it and left the other atoms on theirs. Any structure in which whole planes of the film had slid was set aside, even if lower, since these values are for the unfaulted film. The guest may be lower between the atoms, on top of the face, or where a neighbour has filled the site, none of which is sought here, and nor is any barrier.", "known_errors": ["Our check against measurements, mostly quoted ones, had only lone atoms in pure metals, with no halogen and only two on a lattice site. It added the interstitials' zero-point energies. For the deepest H's energy against the enthalpy of solution in the bulk, in 14 cases (H), rev-vdW-DF2 was off by a mean 0.11 eV (24% of their mean size), and by 21% in the changes between them, which met our mark. The first figure is 42% in RPBE, 52% in BEEF-vdW and 23% in r²SCAN+rVV10. For the face's state against the deepest, beside the enthalpy of segregation, in 15 cases (C, S, Si and H), rev-vdW-DF2 was off by a mean 0.29 eV (23% of their mean size), and by 56% in the changes between them, which missed our mark. The first figure is 25% in RPBE, 25% in BEEF-vdW and 30% in r²SCAN+rVV10. Those on a lattice site were off by 0.70 eV (50%) and 0.75 eV (79%), against measurements that we had marked beforehand as weak.", "In random samples, the differences between a case's states and tops moved by a mean 0.01 eV (1% of their mean size) and at most 0.10 eV, in 174 cases, with two more k-points each way in rev-vdW-DF2. Lone atoms' formation energies then moved by a mean 0.01 eV (1% of their mean size) and at most 0.14 eV, in 171 cases. The Bader charges' grid wasn't tested.", "Our DFT code, a second code with its own datasets, differed on the energies between states and tops by a mean 0.02 eV (1% of their mean size) and at most 0.14 eV, in 122 cases, and in r²SCAN+rVV10 by a mean 0.02 eV (1% of their mean size) and at most 0.15 eV, in 122 cases. It didn't repeat the formation energies.", "On lattice sites, a larger slab moved those differences in rev-vdW-DF2 by a mean 0.11 eV (13% of their mean size) and at most 0.53 eV, in 18 cases, and the formation energies by a mean 0.09 eV (5% of their mean size) and at most 0.59 eV, in 20 cases.", "Between the atoms, a larger slab moved those differences in rev-vdW-DF2 by a mean 0.08 eV (4% of their mean size) and at most 0.37 eV, in 9 cases, and the formation energies by a mean 0.05 eV (4% of their mean size) and at most 0.20 eV, in 9 cases.", "With three times the starts, on the same potential, 1 of 119 states and 1 of 15 tops were new or over 0.05 eV lower."], "sites": [{"site_under_the_outermost_atoms_Å": 0.0, "the_guest_lies": "in the site", "formation_energy_eV": {"rev-vdW-DF2": -0.34, "RPBE": -0.36, "BEEF-vdW": -0.29, "r²SCAN+rVV10": -0.39, "range": "0.10 eV, 29% of their mean size", "signs": "agree"}, "energy_over_that_at_4.4_Å_eV": {"rev-vdW-DF2": -0.97, "RPBE": -1.02, "BEEF-vdW": -0.99, "r²SCAN+rVV10": -1.25, "range": "0.28 eV, 26% of their mean size", "signs": "agree"}, "in_rev-vdW-DF2": {"move_off_the_site_Å": 0.15, "height_over_the_clean_face's_outermost_atoms_Å": 0.15, "nearest_neighbours_Å": {"Ir": [2.71, 2.71, 2.71, 2.71, 2.87, 2.87], "Al": [3.0, 3.0, 3.18, 3.18]}, "bader_charge_e": 1.59, "largest_move_of_a_film_atom_Å": 0.1, "it_and_its_neighbours_Å": "Zr 0.00 0.00 0.15; Ir 2.54 0.86 -0.24; Ir -0.03 2.68 -0.24; Ir 0.03 -2.68 -0.24; Ir -2.54 -0.86 -0.24; Ir 1.23 -0.87 -2.29; Ir -1.23 0.87 -2.29; Al 2.45 -1.73 0.10; Al -2.45 1.73 0.10; Al 1.23 1.74 -2.21; Al -1.23 -1.74 -2.21"}}, {"site_under_the_outermost_atoms_Å": 2.2, "the_guest_lies": "in the site", "formation_energy_eV": {"rev-vdW-DF2": 0.28, "RPBE": 0.3, "BEEF-vdW": 0.34, "r²SCAN+rVV10": 0.45, "range": "0.17 eV, 50% of their mean size", "signs": "agree"}, "energy_over_that_at_4.4_Å_eV": {"rev-vdW-DF2": -0.35, "RPBE": -0.36, "BEEF-vdW": -0.36, "r²SCAN+rVV10": -0.4, "range": "0.05 eV, 14% of their mean size", "signs": "agree"}, "in_rev-vdW-DF2": {"move_off_the_site_Å": 0.12, "height_over_the_clean_face's_outermost_atoms_Å": -2.13, "nearest_neighbours_Å": {"Ir": [2.6, 2.6, 2.68, 2.68, 2.68, 2.68, 2.78, 2.79], "Al": [2.97, 2.97, 3.09, 3.09, 3.1, 3.1]}, "bader_charge_e": 1.63, "largest_move_of_a_film_atom_Å": 0.21, "it_and_its_neighbours_Å": "Zr 0.00 0.00 -2.13; Ir 1.28 -0.91 -0.06; Ir -1.28 0.91 -0.06; Ir -2.52 -0.89 -2.29; Ir 0.00 2.67 -2.29; Ir 2.52 0.89 -2.29; Ir 0.00 -2.67 -2.29; Ir 1.25 -0.88 -4.45; Ir -1.25 0.89 -4.45; Al -2.43 1.72 -2.17; Al 2.43 -1.72 -2.17; Al 1.23 1.74 0.10; Al -1.23 -1.74 0.10; Al 1.23 1.74 -4.37; Al -1.23 -1.74 -4.37"}}, {"site_under_the_outermost_atoms_Å": 4.4, "the_guest_lies": "in the site", "formation_energy_eV": {"rev-vdW-DF2": 0.63, "RPBE": 0.66, "BEEF-vdW": 0.7, "r²SCAN+rVV10": 0.86, "range": "0.23 eV, 32% of their mean size", "signs": "agree"}, "in_rev-vdW-DF2": {"move_off_the_site_Å": 0.08, "height_over_the_clean_face's_outermost_atoms_Å": -4.32, "nearest_neighbours_Å": {"Ir": [2.64, 2.64, 2.67, 2.67, 2.67, 2.67, 2.72, 2.72], "Al": [2.99, 2.99, 3.05, 3.05, 3.08, 3.08]}, "bader_charge_e": 1.63, "largest_move_of_a_film_atom_Å": 0.17, "it_and_its_neighbours_Å": "Zr 0.00 0.00 -4.32; Ir 1.27 -0.89 -2.18; Ir -1.26 0.90 -2.18; Ir -2.52 -0.89 -4.38; Ir 0.00 -2.67 -4.38; Ir 0.00 2.67 -4.38; Ir 2.52 0.89 -4.38; Ir 1.25 -0.89 -6.56; Ir -1.25 0.89 -6.56; Al -2.44 1.73 -4.33; Al 2.44 -1.73 -4.34; Al -1.23 -1.75 -2.14; Al 1.24 1.75 -2.14; Al 1.23 1.75 -6.53; Al -1.23 -1.75 -6.53"}}], "run_times": ["rev-vdW-DF2 single points on a crystal at several volumes in VASP, 3 runs (1 to 2 atoms): 289 to 395 s each on 16 vCPUs (AMD EPYC, Intel Xeon).", "RPBE single points on a crystal at several volumes in VASP, 3 runs (1 to 2 atoms): 19 to 52 s each on 16 vCPUs (AMD EPYC, Intel Xeon).", "BEEF-vdW single points on a crystal at several volumes in VASP, 3 runs (1 to 2 atoms): 347 to 438 s each on 16 vCPUs (AMD EPYC, Intel Xeon).", "r²SCAN+rVV10 single points on a crystal at several volumes in VASP, 3 runs (1 to 2 atoms): 100 to 272 s each on 16 vCPUs (AMD EPYC).", "a search with the learned potential PET-MAD, 4 runs (48 atoms): 42 to 54 s each on 16 vCPUs (AMD EPYC).", "rev-vdW-DF2 relaxation of a slab in VASP, with the learned potential PET-MAD choosing the steps, 5 runs (48 atoms): 283 to 588 s each on 16 vCPUs (AMD EPYC, Intel Xeon).", "rev-vdW-DF2 single point on a slab in VASP, with Bader's charges by critic2, 4 runs (48 atoms): 340 to 491 s each on 16 vCPUs (AMD EPYC).", "RPBE, BEEF-vdW and r²SCAN+rVV10 single points on a slab in VASP, 4 runs (48 atoms): 1,331 to 1,588 s each on 16 vCPUs (AMD EPYC, Intel Xeon).", "rev-vdW-DF2 test for spin in VASP, 4 runs (48 atoms): 596 to 706 s each on 16 vCPUs (AMD EPYC, Intel Xeon)."]}